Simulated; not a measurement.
{"formula": "Hf2TaC2", "space_group": "C2/c", "property": "Bader charges", "method": {"name": "r²SCAN, with Bader's analysis of the density", "program": "our DFT code", "known_error": "In our tests on over 100 crystals, our DFT code's and VASP's mean charges of an element differed by 0.01 e in the median, and by about 0.3 e at most, in perchlorates, where our DFT code's match a calculation with all the electrons."}, "notes": ["A Bader charge is not an oxidation state: in a salt it's usually smaller, and in an alloy it also counts how the atoms share the space.", "Our own script averages the atoms' charges, and gives any maximum of the density on a bond between two like atoms of a non-metal or metalloid to those atoms.", "Electrons between the atoms, as in an electride, count as an atom's unless the density has a maximum there.", "The values leave out spin–orbit coupling."], "structure": {"cell": {"a": 5.53, "b": 9.81, "c": 5.527, "beta": 107.91}, "sites": [["Hf", "4e", 0, 0.0757, 0.25], ["Hf", "4e", 0, 0.7532, 0.25], ["Ta", "4e", 0, 0.4379, 0.25], ["C", "8f", 0.2424, 0.4172, 0.0004]], "relaxed_in": "r²SCAN", "starting_structure": "a calculated one from the Alexandria database"}, "values": {"mean_charges_e": {"Hf": 1.59, "Ta": 1.2, "C": -2.2}, "mean_basin_volumes_Å3": {"Hf": 14.3, "Ta": 16.3, "C": 13.2}}, "ground_state": {"method": "r²SCAN", "program": "our DFT code", "energy_above_hull_meV_per_atom": 79, "magnetic_order": "none"}, "run_times": {"this_property": ["Our DFT code, r²SCAN single point with Bader charges (10 atoms, 600 k-points): 18 s on 16 vCPUs (AMD EPYC)."]}}